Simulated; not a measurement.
{"formula": "UCl3F", "space_group": "C2/m", "property": "band gap", "method": {"name": "HSE06, without phonons or spin–orbit coupling", "program": "dft", "known_error": "We have no test on such magnets, and in our tests on four magnetic dioxides of actinides HSE06 missed the measured gap by 0.3 eV on average."}, "notes": ["The least direct gap is taken within one spin.", "Spin–orbit coupling, which is left out, splits a partly filled f shell, and may change this gap markedly.", "Coordinates of k are in the reciprocal axes of the conventional cell.", "The remaining notes are on the crystal's structure and ground state.", "A partly filled 5f shell has several states in r²SCAN, and a calculation can end in one that is up to 0.1 eV per atom above the lowest, with another gap and another ranking of the magnetic orders. In our tests against measurement, r²SCAN bound uranium's fluorides and chlorides too strongly, by 0.06 to 0.24 eV per atom, and most at its highest valences.", "The ground state's moments on uranium are the spins alone, without the orbital moments that spin–orbit coupling brings. The real moments on uranium, and their order, may be quite different, or they may vanish.", "r²SCAN puts the filled 5f levels of uranium too high and the empty ones too low, so the real gap may be much wider than r²SCAN's, as it was by 1.5 to 2 eV in our tests of three dioxides.", "r²SCAN+rVV10 can choose the wrong magnetic order, or give one to a crystal that really has none."], "caution": "The crystal's structure or ground state is in some doubt; see the notes after the results.", "structure": {"cell": {"a": 10.646, "b": 8.345, "c": 7.591, "beta": 136.2}, "sites": [["U", "4i", 0.1282, 0, 0.3625], ["Cl", "4i", 0.2039, 0, 0.7777], ["Cl", "8j", 0.047, 0.3101, 0.3116], ["F", "4i", 0.1551, 0, 0.1063]], "relaxed_in": "r²SCAN+rVV10", "starting_structure": "a calculated one from the Alexandria database"}, "values": {"band_gap_eV": 3.09, "gap_type": "indirect, but nearly direct", "valence_top_at": "zone-boundary point k = (0.5, 0.5, −0.5)", "conduction_bottom_at": "zone-boundary point k = (0, 0, 0.5)", "least_direct_gap_eV": 3.12, "least_direct_gap_at": "zone-boundary point k = (0.5, 0.5, 0)", "band_gap_with_spin_orbit_eV": null}, "ground_state": {"method": "r²SCAN+rVV10", "program": "dft", "energy_above_hull_meV_per_atom": 23, "band_gap_eV": 0.83, "band_gap_with_spin_orbit_eV": 0.71, "magnetic_order": "ferromagnetic", "kind_of_order_is_decided_in_this_method": false}, "notes_on_the_results": {"notes": ["Both edges belong to the majority spin.", "HSE06 with spin–orbit coupling isn't set up here for magnets. The change that the coupling makes in r²SCAN+rVV10 would leave a gap of 2.97 eV, but what it does to this partly filled shell there needn't hold in HSE06.", "The remaining notes are on the crystal's structure and ground state.", "The crystal's relaxation moved far from the starting structure.", "The crystal's strongest bonds, judged by their lengths, formed layers before its relaxation, and now form a three-dimensional network.", "The magnetic order is undecided, since the lowest states are too close to rank with confidence.", "The gap depends on the order: in r²SCAN+rVV10 and on the same k-points, another state, with opposed spins and no net moment, has a gap that is 0.09 eV wider."]}, "run_times": {"this_property": ["HSE06 single point with band energies, 3 runs (10 atoms, 3×3×3 k-mesh, spin-polarised): from 1.8 min (bands at 1 k-point) to 4.2 min (bands at 8 k-points) on 16 vCPUs (Intel Xeon), summing to 8.9 min.", "PBEsol+U single point, 2 runs (10 atoms, 16 k-points, spin-polarised): 12 to 23 s each on 4 vCPUs (Intel Xeon).", "PBEsol+U search for the lowest filling of the orbitals (10 atoms, 16 k-points, spin-polarised, light settings): 2.2 min on 4 vCPUs (Intel Xeon).", "Together these used 2.6 vCPU-hours."]}}